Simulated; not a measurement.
{"formula": "CaGa2O4", "space_group": "Pna2_1", "property": "point defect", "of": {"defect": "interstitial Ca"}, "method": {"name": "HSE06 supercell at one k-point, with the atoms held where r²SCAN left them after a search in PBEsol, and corrected for its size", "program": "VASP 6.6.1, with our DFT code for the band gap and the permittivities, and pydefect 0.10.1 for the correction", "known_error": "This sort of defect wasn't checked systematically, but donors' levels deeper than 0.1 eV were 0.3 eV from measured ones on average, and anion vacancies' 0.5 eV."}, "notes": ["Charges from +2 to 0 were calculated, in a supercell of 112 atoms whose images lie 12.0 Å apart. There, at one mean-value k-point, away from Γ, VASP relaxed six defect structures with PBEsol, and then, with r²SCAN, the best at each charge that the defect held. A relaxation stops, often at its first step in the second functional, once it is predicted to gain under 4 meV more in the first or 8 meV in the second, and that gain is counted. One that runs out of steps may have up to 50 meV left. The size correction (after Kumagai and Oba) uses a static permittivity of 10.7 to 12.6 by axis.", "Only its likeliest places were calculated, so a lower one may have been missed. Only the nearest neighbours are listed, so longer bonds may be left out.", "The remaining notes are on the crystal's structure and ground state.", "The gap in r²SCAN is typically 20 to 30% too narrow, by our tests."], "caution": "Some of these results are doubtful; see the notes after them.", "structure": {"cell": {"a": 10.329, "b": 7.727, "c": 9.133}, "sites": [["Ca", "4a", 0.1144, 0.0027, 0], ["Ca", "4a", 0.1796, 0.4933, 0.0482], ["Ga", "4a", 0.094, 0.6853, 0.6717], ["Ga", "4a", 0.1166, 0.2838, 0.6729], ["Ga", "4a", 0.129, 0.6917, 0.3448], ["Ga", "4a", 0.1517, 0.2399, 0.3458], ["O", "4a", 0.0314, 0.4764, 0.6081], ["O", "4a", 0.0423, 0.2404, 0.8529], ["O", "4a", 0.047, 0.1729, 0.1944], ["O", "4a", 0.0921, 0.1338, 0.5157], ["O", "4a", 0.1798, 0.6578, 0.8443], ["O", "4a", 0.1974, 0.4706, 0.3193], ["O", "4a", 0.2058, 0.7455, 0.5223], ["O", "4a", 0.2037, 0.7946, 0.1789]], "relaxed_in": "r²SCAN", "starting_structure": "a measured one from the Crystallography Open Database"}, "values": {"host_band_gap_eV": 4.87, "stable_charges": [2, 1, 0], "further_charges_may_be_stable": true, "transition_levels": [{"charges": "+2/+1", "above_valence_band_eV": 4.72, "below_conduction_band_eV": 0.15, "kind": "shallow donor"}, {"charges": "+1/0", "above_valence_band_eV": 4.83, "below_conduction_band_eV": 0.04, "kind": "shallow donor"}]}, "ground_state": {"method": "r²SCAN", "program": "our DFT code", "energy_above_hull_meV_per_atom": 0, "magnetic_order": "none"}, "notes_on_the_results": {"notes": ["VASP then ran HSE06 on two of the defect's structures and on the perfect cell, with the atoms held. Those are the states that were stable in r²SCAN or might become so, and the hybrid hasn't tested any other charge. The valence-band top is the perfect cell's highest level, moved by r²SCAN's step from its k-point to the true top, and the gap of 4.9 eV is HSE06's by our DFT code.", "As the Fermi level rises through the gap, the defect's charge goes from +2 to +1, then 0. (+2/+1) is shallow: no deeper state of its electron was found, and a hydrogen-like model with a calculated band mass of 0.37 free-electron masses binds it by roughly 0.15 eV. (+1/0) is shallow: no deeper state of its electron was found, and a hydrogen-like model with a calculated band mass of 0.37 free-electron masses binds it by roughly 0.038 eV. No negative state was found to be stable in the gap.", "Counting from the valence-band top, the study from r²SCAN's energies, in the same gap, has (+2/+1) shallow, about 0.15 eV from the conduction-band bottom by a hydrogen-like model; (+1/0) shallow, about 0.038 eV from the conduction-band bottom by a hydrogen-like model.", "At a charge of +2, it has 5 O at 2.19 to 2.51 Å.", "In HSE06 some of the charge is in a band at a charge of +1, so that state is left out.", "No run was made at a negative charge, since the search stops where PBEsol shows no level of the defect's own for more electrons, so such a state isn't ruled out.", "These further numbers aren't settled. A state at a charge of +1 isn't counted, since some of the charge is in a band. If it is counted, then by HSE06's own states, at +2 and +1, (+2/+1) lies 0.10 eV inside the conduction band. The energy of so spread an electron depends on the cell. At its one k-point, the perfect crystal's lowest empty level lies 0.42 eV above the conduction-band bottom, and the electron gains up to 0.09 eV by exchange with itself.", "A shallow level's depth isn't the hybrid's own, since the model takes its mass and permittivity from the study in r²SCAN. HSE06 often makes so wide a gap too narrow, by a few tenths of an eV or, in the widest, by over 2 eV, so levels may lie further from one edge or both than is given, and one just inside the true gap may be missed."]}, "run_times": {"this_property": ["Our DFT code, r²SCAN single point (56 atoms, 3×3×3 k-mesh): 32 s on 4 vCPUs (AMD EPYC 9R05).", "Our DFT code, HSE06 single point (56 atoms, 8 k-points): 94 s on 32 vCPUs (AMD EPYC).", "Our DFT code, r²SCAN single point with band energies (56 atoms, 36 k-points, bands at 4 k-points): 30 s on 16 vCPUs (Intel Xeon).", "Our DFT code, r²SCAN DFPT Γ-point phonons, permittivity and Born charges with their ground state (56 atoms, 3×3×3 k-mesh, further k-points of its own for the field's response): 15 min on 16 vCPUs (Intel Xeon).", "pydefect, finite-size charge corrections, 7 runs: 2 to 3 s each on 4 vCPUs, summing to 17 s.", "Its runs, timed or not, include those on the perfect crystal, and the semilocal search for the defect's structures."]}}